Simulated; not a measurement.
{"material": "Os(0001) on Ta₂O₅(100) (B-type pentoxide structure)", "family": "metal films on oxides and halides", "design": {"metal": "Os(0001)", "substrate": "Ta2O5(100)"}, "interface": "Os(0001) on Ta₂O₅(100) (B-type pentoxide structure)", "metal_structure": "hcp", "model": "A clean film on a clean face, at 0 K. It is strained to a common cell with at least six of its atoms to a layer, and never to a smaller one or a multiple of that, even where the two lattices match, so it usually meets the face at many different sites. The work of adhesion is the work to part them, or twice the metal's surface energy if that is less. The contact angle follows from it by the Young–Dupré equation.", "method": "r²SCAN+rVV10 with PAW at 450 eV, in the DFT code. The learned potential PET-MAD searched for the face's reconstruction and the film's placing, and DFT relaxed the lowest that it found, with the ceramic's lower half held and the film's outer layers rigid. There is no dipole correction. Each material's crystal and surface energy, and an insulator's band edges, were calculated once beforehand, and aren't among this design's timed runs.", "check_against_measurements": {"summary": "The work of adhesion was compared with published wetting, mostly read at second hand (Harding 1970, Ogino 1973, Li 1992, Gladkikh 2015, and others). Nearly all is of liquid drops, whose works were divided by 0.78, the median ratio of the liquids' measured tensions to the calculated surface energies. On 46 pairs, changes were 0.73 J/m² off, against 0.84 for predicting none, but changes of substrate alone were no better than predicting none, and Fe, Co and Ni on silica came out about 1 J/m² too low. So the least change is supported only for a change of metal. A single contact angle, fitted to all pairs, does better, at 0.60. Pairs that reacted in the laboratory were left out, though some are allowed here, such as Ti on MgO. The angle was not scored, and the height and the barrier are unchecked. Three pairs that were found later, on Y₂O₃ and BaTiO₃, were missed by 0.4 to 0.6 J/m², and leave those figures nearly as they are. Only 16 of the listed crystals were compared, so the rest are unchecked, as are films of Sb, Bi and compounds.", "properties": {"work of adhesion": {"bar": "missed, with an error in a change of 0.73 J/m² where at most 0.45 was allowed, and 73% of signs right where 80% were needed", "least_change_taken_as_resolved": "0.8 J/m²"}}, "failed": {"a work of adhesion's change between two substrates": "an error in a change of 0.68 J/m², against a bar of 0.45 and 0.60 for predicting no change"}}, "warnings": ["There is no Hubbard U, and no spin unless the metal is a magnet, so electrons that pass to the oxide's cations are poorly described."], "work_of_adhesion_J_per_m2": 1.21, "work_to_part_J_per_m2": 1.21, "work_to_part_before_sides_relax_J_per_m2": 1.96, "work_to_part_by_PET_MAD_J_per_m2": 0.68, "given_back_as_sides_relax_J_per_m2": {"film": 0.08, "ceramic": 0.67}, "contact_angle_degrees": 132, "metal_surface_energy_J_per_m2": 3.64, "ceramic_surface_energy_mean_of_both_faces_J_per_m2": 1.26, "first_layer_above_highest_ceramic_atom_angstrom": 2.05, "first_layer_to_nearest_ceramic_atom": {"Os–O": {"least_angstrom": 2.09, "mean_angstrom": 2.63, "film_atoms": 13, "film_atoms_near_the_least": 6, "near_means_within_angstrom": 0.35}, "Os–Ta": {"least_angstrom": 2.82, "mean_angstrom": 3.18, "film_atoms": 13, "film_atoms_near_the_least": 7, "near_means_within_angstrom": 0.35}}, "in_the_top_angstrom_of_a_cell_of_the_bare_face": "4 O and 2 Ta", "area_angstrom2": 80.1, "film_principal_strains": [0.0192, -0.0632], "angle_as_laid_between_film_shortest_in_plane_bond_and_face_shortest_repeat_degrees": 9.2, "k_mesh": [4, 3, 1], "electron_barrier_with_HSE06_edges_eV": 1.29, "ceramic_HSE06_gap_on_its_mesh_eV": 4.79, "barrier_range_over_the_middle_atoms_eV": 0.46, "barrier_definition": "The bulk's HSE06 conduction edge, lined up on the electrostatic potential at the slab's middle atoms, less the slab's r²SCAN+rVV10 Fermi level. The range is the span of those atoms' line-ups. That span is between single sites of a thin, relaxed slab, and isn't the mean's error. In 173 test designs the innermost atoms alone moved the mean by at most about 0.25 eV.", "bulk_HSE06_and_r2SCAN_edges_seconds_on_16_CPUs": 100, "crystals": ["Ta₂O₅ is indexed in C2/c, with a = 12.782 Å, b = 4.846 Å, c = 5.512 Å, β = 104.2°, as DFT relaxed it. It started from the Crystallography Open Database's entry 1528678, of Nb2O5, which PET-MAD relaxed first."], "structure_relaxed_by_PET_MAD": {"cell_angstrom": [[4.846, 5.512, 0.0], [-9.691, 5.512, 0.0], [0.0, 0.0, 30.963]], "elements": ["O", "O", "O", "O", "O", "O", "Ta", "Ta", "Ta", "Ta", "Ta", "Ta", "O", "O", "O", "O", "O", "O", "O", "O", "O", "O", "O", "O", "O", "O", "O", "O", "O", "O", "Ta", "Ta", "Ta", "Ta", "Ta", "Ta", "O", "O", "O", "O", "O", "O", "O", "O", "O", "O", "O", "O", "Ta", "Ta", "Ta", "Ta", "Ta", "Ta", "O", "O", "O", "O", "O", "O", "O", "O", "O", "O", "O", "O", "O", "O", "O", "O", "O", "O", "Ta", "Ta", "Ta", "Ta", "Ta", "Ta", "O", "O", "O", "O", "O", "O", "Os", "Os", "Os", "Os", "Os", "Os", "Os", "Os", "Os", "Os", "Os", "Os", "Os", "Os", "Os", "Os", "Os", "Os", "Os", "Os", "Os", "Os", "Os", "Os", "Os", "Os", "Os", "Os", "Os", "Os", "Os", "Os", "Os", "Os", "Os", "Os", "Os", "Os", "Os", "Os", "Os", "Os", "Os", "Os", "Os", "Os", "Os", "Os", "Os", "Os", "Os", "Os"], "positions_angstrom": [[-4.699, 5.942, 5.5], [0.146, 0.429, 5.5], [0.146, 5.942, 5.5], [-4.989, 3.185, 5.5], [-4.989, 8.697, 5.5], [-0.143, 3.185, 5.5], [-3.766, 9.945, 6.303], [1.08, 4.433, 6.303], [-3.766, 4.433, 6.303], [-1.078, 7.189, 6.302], [-5.924, 7.189, 6.302], [-1.078, 1.677, 6.302], [-2.555, 8.439, 6.341], [2.29, 2.927, 6.341], [-2.555, 2.927, 6.341], [-7.133, 5.682, 6.339], [2.558, 5.682, 6.339], [-2.287, 5.682, 6.339], [-4.359, 10.042, 8.094], [0.487, 4.53, 8.094], [-4.359, 4.53, 8.094], [-0.487, 7.285, 8.094], [-5.333, 7.285, 8.094], [-0.487, 1.773, 8.094], [-2.145, 9.157, 9.439], [2.701, 3.645, 9.439], [-2.145, 3.645, 9.439], [-2.701, 6.401, 9.439], [-7.547, 6.401, 9.439], [2.145, 6.401, 9.439], [-1.196, 7.629, 9.828], [-6.042, 7.629, 9.828], [-1.196, 2.117, 9.828], [-8.495, 4.873, 9.827], [1.196, 4.873, 9.827], [-3.649, 4.873, 9.827], [-0.35, 5.832, 10.637], [-5.196, 5.832, 10.637], [-0.35, 0.32, 10.637], [-4.496, 8.588, 10.637], [0.35, 3.076, 10.637], [-4.496, 3.076, 10.637], [-2.071, 7.516, 11.78], [-6.917, 7.516, 11.775], [-2.081, 1.992, 11.768], [-7.61, 4.768, 11.774], [2.076, 4.749, 11.772], [-2.78, 4.759, 11.776], [-1.245, 5.705, 12.579], [-6.045, 5.708, 12.519], [3.638, 5.691, 12.514], [-3.62, 8.47, 12.542], [1.205, 2.948, 12.537], [-3.641, 2.931, 12.522], [-5.124, 4.184, 12.969], [-5.13, 9.682, 12.971], [-0.294, 4.18, 12.957], [-4.532, 6.939, 12.968], [0.278, 1.418, 12.96], [0.265, 6.932, 12.971], [-2.904, 8.886, 14.309], [1.852, 3.29, 14.33], [-2.914, 3.271, 14.293], [-1.933, 6.023, 14.37], [-6.683, 6.143, 14.307], [2.924, 6.035, 14.286], [-4.535, 10.678, 15.993], [0.302, 5.108, 15.849], [-4.464, 5.144, 15.86], [-0.292, 7.87, 15.786], [-5.016, 7.986, 16.025], [-0.365, 2.321, 15.915], [-3.441, 9.109, 16.087], [1.192, 3.398, 16.086], [-3.549, 3.449, 16.035], [-1.173, 6.236, 16.103], [-5.957, 6.331, 16.014], [3.512, 6.161, 16.045], [-2.595, 7.518, 16.893], [-7.538, 7.344, 16.782], [-2.873, 1.645, 16.788], [-6.851, 4.773, 16.818], [2.73, 4.507, 16.788], [-2.082, 4.412, 16.82], [-5.616, 12.667, 18.988], [-6.792, 10.082, 18.896], [-3.031, 13.03, 18.879], [-7.12, 14.84, 18.93], [-8.222, 12.282, 18.883], [-4.555, 15.167, 18.98], [-9.758, 14.311, 18.992], [-10.846, 11.786, 19.014], [-11.281, 16.349, 18.896], [-12.38, 13.824, 18.953], [-8.684, 16.865, 19.027], [-13.902, 15.994, 18.978], [-14.958, 13.479, 18.968], [-5.746, 14.2, 21.115], [-6.864, 11.641, 21.047], [-3.136, 14.596, 21.052], [-7.242, 16.298, 21.127], [-8.344, 13.764, 21.064], [-9.447, 11.236, 21.108], [-9.863, 15.875, 21.088], [-10.96, 13.345, 21.138], [-11.343, 17.986, 21.052], [-12.472, 15.442, 21.08], [-13.577, 12.923, 21.101], [-4.24, 12.081, 21.093], [-15.082, 15.037, 21.081], [-5.641, 12.634, 23.307], [-6.759, 10.09, 23.307], [-3.031, 13.058, 23.307], [-7.132, 14.754, 23.307], [-8.25, 12.21, 23.307], [-4.522, 15.178, 23.307], [-9.741, 14.33, 23.307], [-10.859, 11.786, 23.307], [-11.232, 16.45, 23.307], [-12.35, 13.906, 23.307], [-8.623, 16.874, 23.307], [-13.841, 16.026, 23.307], [-14.959, 13.482, 23.307], [-5.765, 14.188, 25.463], [-6.883, 11.644, 25.463], [-3.156, 14.612, 25.463], [-7.256, 16.308, 25.463], [-8.374, 13.764, 25.463], [-9.492, 11.22, 25.463], [-9.865, 15.884, 25.463], [-10.983, 13.34, 25.463], [-11.356, 18.005, 25.463], [-12.474, 15.46, 25.463], [-13.593, 12.916, 25.463], [-4.274, 12.068, 25.463], [-15.084, 15.036, 25.463]]}, "structure_relaxed_by_DFT": {"cell_angstrom": [[4.846, 5.512, 0.0], [-9.691, 5.512, 0.0], [0.0, 0.0, 30.963]], "elements": ["O", "O", "O", "O", "O", "O", "Ta", "Ta", "Ta", "Ta", "Ta", "Ta", "O", "O", "O", "O", "O", "O", "O", "O", "O", "O", "O", "O", "O", "O", "O", "O", "O", "O", "Ta", "Ta", "Ta", "Ta", "Ta", "Ta", "O", "O", "O", "O", "O", "O", "O", "O", "O", "O", "O", "O", "Ta", "Ta", "Ta", "Ta", "Ta", "Ta", "O", "O", "O", "O", "O", "O", "O", "O", "O", "O", "O", "O", "O", "O", "O", "O", "O", "O", "Ta", "Ta", "Ta", "Ta", "Ta", "Ta", "O", "O", "O", "O", "O", "O", "Os", "Os", "Os", "Os", "Os", "Os", "Os", "Os", "Os", "Os", "Os", "Os", "Os", "Os", "Os", "Os", "Os", "Os", "Os", "Os", "Os", "Os", "Os", "Os", "Os", "Os", "Os", "Os", "Os", "Os", "Os", "Os", "Os", "Os", "Os", "Os", "Os", "Os", "Os", "Os", "Os", "Os", "Os", "Os", "Os", "Os", "Os", "Os", "Os", "Os", "Os", "Os"], "positions_angstrom": [[-4.699, 5.942, 5.5], [0.146, 0.429, 5.5], [0.146, 5.942, 5.5], [-4.989, 3.185, 5.5], [-4.989, 8.697, 5.5], [-0.143, 3.185, 5.5], [-3.766, 9.945, 6.303], [1.08, 4.433, 6.303], [-3.766, 4.433, 6.303], [-1.078, 7.189, 6.302], [-5.924, 7.189, 6.302], [-1.078, 1.677, 6.302], [-2.555, 8.439, 6.341], [2.29, 2.927, 6.341], [-2.555, 2.927, 6.341], [-7.133, 5.682, 6.339], [2.558, 5.682, 6.339], [-2.287, 5.682, 6.339], [-4.359, 10.042, 8.094], [0.487, 4.53, 8.094], [-4.359, 4.53, 8.094], [-0.487, 7.285, 8.094], [-5.333, 7.285, 8.094], [-0.487, 1.773, 8.094], [-2.145, 9.157, 9.439], [2.701, 3.645, 9.439], [-2.145, 3.645, 9.439], [-2.701, 6.401, 9.439], [-7.547, 6.401, 9.439], [2.145, 6.401, 9.439], [-1.196, 7.629, 9.828], [-6.042, 7.629, 9.828], [-1.196, 2.117, 9.828], [-8.495, 4.873, 9.827], [1.196, 4.873, 9.827], [-3.649, 4.873, 9.827], [-0.35, 5.832, 10.637], [-5.196, 5.832, 10.637], [-0.35, 0.32, 10.637], [-4.496, 8.588, 10.637], [0.35, 3.076, 10.637], [-4.496, 3.076, 10.637], [-2.088, 7.518, 11.75], [-6.916, 7.529, 11.744], [-2.079, 2.005, 11.748], [-7.621, 4.775, 11.742], [2.08, 4.757, 11.746], [-2.786, 4.762, 11.753], [-1.262, 5.729, 12.613], [-6.068, 5.722, 12.522], [3.63, 5.721, 12.531], [-3.625, 8.477, 12.538], [1.221, 2.981, 12.572], [-3.616, 2.958, 12.576], [-5.13, 4.208, 12.947], [-5.125, 9.703, 12.959], [-0.287, 4.198, 12.951], [-4.558, 6.959, 12.974], [0.274, 1.438, 12.95], [0.238, 6.958, 12.947], [-2.861, 8.896, 14.251], [1.901, 3.301, 14.314], [-2.954, 3.258, 14.312], [-2.007, 6.004, 14.338], [-6.752, 6.148, 14.269], [2.865, 6.056, 14.25], [-4.542, 10.735, 15.842], [0.275, 5.148, 15.714], [-4.499, 5.204, 15.787], [-0.324, 7.85, 15.631], [-5.011, 8.049, 16.025], [-0.373, 2.354, 15.819], [-3.454, 9.197, 16.008], [1.116, 3.473, 16.075], [-3.684, 3.494, 16.096], [-1.198, 6.265, 16.099], [-5.976, 6.419, 15.959], [3.494, 6.206, 16.014], [-2.581, 7.623, 16.806], [-7.539, 7.408, 16.725], [-2.905, 1.647, 16.738], [-6.876, 4.854, 16.769], [2.751, 4.528, 16.725], [-2.106, 4.378, 16.734], [-5.476, 12.643, 18.886], [-6.669, 10.074, 18.807], [-2.892, 13.044, 18.806], [-6.978, 14.818, 18.824], [-8.094, 12.272, 18.81], [-4.422, 15.143, 18.889], [-9.615, 14.323, 18.876], [-10.694, 11.769, 18.916], [-11.14, 16.352, 18.771], [-12.224, 13.82, 18.84], [-8.528, 16.86, 18.915], [-13.765, 15.984, 18.892], [-14.819, 13.493, 18.864], [-5.603, 14.182, 21.014], [-6.723, 11.642, 20.955], [-3.004, 14.598, 20.976], [-7.102, 16.299, 21.006], [-8.222, 13.761, 20.976], [-9.324, 11.217, 21.017], [-9.726, 15.869, 20.963], [-10.822, 13.335, 21.032], [-11.202, 17.991, 20.96], [-12.332, 15.439, 20.991], [-13.448, 12.91, 20.969], [-4.116, 12.059, 20.979], [-14.939, 15.03, 20.962], [-5.515, 12.628, 23.166], [-6.633, 10.084, 23.166], [-2.906, 13.052, 23.166], [-7.006, 14.748, 23.166], [-8.124, 12.204, 23.166], [-4.397, 15.172, 23.166], [-9.615, 14.324, 23.166], [-10.734, 11.78, 23.166], [-11.106, 16.444, 23.166], [-12.224, 13.9, 23.166], [-8.497, 16.868, 23.166], [-13.716, 16.02, 23.166], [-14.834, 13.476, 23.166], [-5.639, 14.182, 25.321], [-6.758, 11.638, 25.321], [-3.03, 14.606, 25.321], [-7.13, 16.303, 25.321], [-8.248, 13.758, 25.321], [-9.367, 11.214, 25.321], [-9.74, 15.879, 25.321], [-10.858, 13.334, 25.321], [-11.23, 17.999, 25.321], [-12.349, 15.454, 25.321], [-13.467, 12.91, 25.321], [-4.148, 12.062, 25.321], [-14.958, 15.03, 25.321]]}, "run_times": ["search of a film's placings with PET-MAD (136 atoms): 174 s on 16 vCPUs (AMD EPYC).", "r²SCAN+rVV10 relaxation of a slab, 5 runs (52 to 136 atoms): 34 to 992 s each on 16 vCPUs (AMD EPYC, Intel Xeon).", "r²SCAN+rVV10 levels of a slab (136 atoms): 115 s on 16 vCPUs (AMD EPYC)."]}